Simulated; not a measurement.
{"step": "Al(CH3CH(CH2)CH3)2Br* → Al(CH3CH(CH2)CH3)Br* + CH3CH(CH2)CH3*", "abbreviations": {"CH3CH(CH2)CH3": "isobutyl, C4H9"}, "face": "Al₃Ti(110)", "about": "Part of a network of reactions for the thermal atomic layer deposition of Al3Ti on itself. The slab was cut from the crystal at rev-vdW-DF2's lattice (a = 3.833, c = 8.610 Å), and is 8.1 Å thick, with its lowest 57% of atoms held and Al outermost. In rev-vdW-DF2 it had the lowest surface energy of 23 endings of 9 low-index faces that aren't polar, each in its smallest cell, at chemical potentials midway between those of the film's equilibria with its two neighbouring solids. In rev-vdW-DF2's tests of this slab with Cl, CO and an adatom, a finer k-mesh than the energies' moved an energy of adsorption by up to 0.03 eV (1.9%), a wider cell (where the site was the same) by 0.007 eV (0.5%), and more held layers by 0.07 eV (4.5%), where the percentages are of those energies' mean size.", "method": "Plane-wave PAW DFT in our DFT code. rev-vdW-DF2 made the structures and vibrations, from starts that learned potentials proposed, and r²SCAN+rVV10, optB88-vdW and RPBE are single points on those structures. optB88-vdW is close kin to rev-vdW-DF2, so their agreement shows little, and RPBE has no dispersion, so it binds large fragments too weakly. A star marks what is adsorbed. Each fragment is alone in its cell on a clean face, where a film that grows is crowded and rough. Energies are electronic, with no zero-point energy unless they say so. The slab is Al88Ti24, with its lowest 64 atoms held, in a cell of 1.87 nm² by 27.5 Å, with a dipole correction. Its k-mesh is 2×2 shifted for structures and 2×2 shifted for energies, which are extrapolated from a Gaussian smearing of 0.2 eV. Each energy had a search for lower electronic states. rev-vdW-DF2's also tested for a magnet, and the other methods have spin only where it found one. Wavenumbers are with the slab held still, so by the reduced mass the stretch of a bond to one of its atoms is too low, by up to about half where that atom is much the lighter. Reactants and products are each at their lowest found, and apart, from runs that aren't among those timed here. Free molecules and solids were relaxed in rev-vdW-DF2 too, in cells and meshes of their own, and each method has one cutoff for them and the slab. Atoms count as bonded within 1.22 times the sum of their covalent radii plus 0.1 Å, and hollows of different stacking aren't told apart.", "search": "The learned potential PET-MAD began 18 scans and 40 guesses with the bonds half made, and refined the lowest, which it also tried at 24 other places. Another learned potential climbed from 32 copies of the lowest tops. DFT tried 3 of the lowest paths, and a lower one may exist. Moves between sites and conformers are taken to be faster than the step. One calculator jumped between all these structures, which is the likely cause of any warning on its trajectory's energy.", "known_errors": ["Against 15 barriers of small molecules on Ru, Rh, Ir and NiAl, derived from measurements (three are those of functionals that match molecular beams, one of them RPBE), the mean absolute error was 0.41 eV (46% of the mean size) in rev-vdW-DF2, 0.50 (55%) in r²SCAN+rVV10, 0.35 (39%) in optB88-vdW and 0.16 (18%) in RPBE. On average rev-vdW-DF2 put the 7 from the gas 0.56 eV (77%) too low, the 5 splittings on the surface 0.29 eV (31%) too low and the 3 recombinations 0.28 eV (22%) too high. In rev-vdW-DF2, 29 differences between them of over 0.2 eV (0.87 on average) were 58% off, and 86% had the right sign. So rev-vdW-DF2 missed our pass mark (0.2 eV and 25%, with differences under 50% off and 85% right in sign). RPBE met it. Trends between faces are barely tested. No measured case had a halogen, a precursor or a large ligand, or was on Mo or a silicide.", "In all 26 whole reactions that were checked against tabulated enthalpies (of metal halides, carbonyls and RuO₄), all four methods put the way from the gaseous precursor to the film too far uphill, by a mean 1.6 to 1.9 eV a molecule (47% to 57% of the mean size). Their spread doesn't show this error, and how it's shared among the steps is unknown.", "A random 162 steps were searched again on PET-MAD alone, about three times as hard and from another seed. In rev-vdW-DF2 its top was over 0.1 eV lower (about 14% of a typical barrier) in 24, and that much higher in 11. Only 10 of the lower ones were converged saddles that lead to the products, and those were at most 0.5 eV lower.", "As a test of the program alone, VASP made r²SCAN+rVV10 single points on the same structures for 1099 steps of smaller fragments without spin. Its barriers differed from our DFT code's by a mean 0.004 eV (0.6% of their mean size), and by at most 0.03."], "outcome": "On the lowest proposed path DFT found no saddle, and its start relaxed straight to the products. The top is no stationary point: DFT relaxed it with its reacting coordinates held where PET-MAD's path was highest, and with springs on any other bond within the adsorbate that was about to part.", "top_above_the_reactants_eV": {"rev-vdW-DF2": -0.08, "r²SCAN+rVV10": -0.05, "optB88-vdW": -0.08, "RPBE": 0.01, "range": "0.09 eV, of values near zero (0.03 eV without RPBE)"}, "top_above_the_free_molecule_eV": {"rev-vdW-DF2": -1.5, "r²SCAN+rVV10": -1.59, "optB88-vdW": -1.52, "RPBE": 0.01, "range": "1.60 eV, 139% of their mean size (0.09 eV without RPBE)", "signs": "too near zero to tell"}, "reaction_energy_eV": {"rev-vdW-DF2": -0.28, "r²SCAN+rVV10": -0.18, "optB88-vdW": -0.28, "RPBE": -0.49, "range": "0.31 eV, 101% of their mean size (0.10 eV without RPBE)", "signs": "agree"}, "rates": {"about": "By transition-state theory, at kT/h over the highest in free energy of the top and the two sides, with no tunnelling, diffusion or count of equivalent paths. Where two fragments meet, a constant is per site, and is to be multiplied by both coverages. The adsorbate's atoms vibrate harmonically on a rigid slab, with imaginary modes and those under 50 cm⁻¹ raised to that, which understates the entropy of what is loosely bound.", "°C": [200, 300, 400], "forward": {"rev-vdW-DF2_zero_point_change_to_the_top_eV": -0.02, "rev-vdW-DF2_prefactor_over_the_top_at_300_°C_per_s": "4.4e+12", "log10_rate_constant_per_s": {"rev-vdW-DF2": [13.0, 13.1, 13.1], "r²SCAN+rVV10": [13.0, 13.1, 13.1], "optB88-vdW": [13.0, 13.1, 13.1], "RPBE": [12.7, 12.7, 12.7], "range": [0.3, 0.4, 0.4], "range_without_RPBE": [0.0, 0.0, 0.0]}}, "backward": {"rev-vdW-DF2_zero_point_change_to_the_top_eV": 0.02, "rev-vdW-DF2_prefactor_over_the_top_at_300_°C_per_s": "4.5e+11", "log10_rate_constant_per_s": {"rev-vdW-DF2": [8.7, 9.3, 9.8], "r²SCAN+rVV10": [9.7, 10.1, 10.5], "optB88-vdW": [8.7, 9.3, 9.8], "RPBE": [6.2, 7.1, 7.8], "range": [3.5, 3.0, 2.7], "range_without_RPBE": [1.0, 0.8, 0.7]}}, "from_the_gas": {"about": "Of an ideal gas that is trapped at every collision, and then either leaves or takes this step, on 15 sites a nm².", "collisions_per_site_and_s_at_10_Pa": [5400.0, 4900.0, 4600.0], "log10_chance_per_collision": {"rev-vdW-DF2": [0.0, 0.0, 0.0], "r²SCAN+rVV10": [0.0, 0.0, 0.0], "optB88-vdW": [0.0, 0.0, 0.0], "RPBE": [-6.9, -6.7, -6.6], "range": [6.9, 6.7, 6.6], "range_without_RPBE": [0.0, 0.0, 0.0]}}}, "in_rev-vdW-DF2": {"apart": {"Al(CH3CH(CH2)CH3)2Br*": "Al to 3 Al and 1 Ti; Br to 1 Al; C to 1 Al", "Al(CH3CH(CH2)CH3)Br*": "Al to 4 Al and 1 Ti; Br to 1 Al", "CH3CH(CH2)CH3*": "C to 1 Al"}, "along_the_path": {"top": {"eV_against_the_top_on_the_structures_mesh": 0.0, "parting_Al1–C3_Å": 2.48, "bonded": "Al to 4 Al and 1 Ti; Br to 1 Al; C to 1 Al"}, "after": {"eV_against_the_top_on_the_structures_mesh": -0.21, "parting_Al1–C3_Å": 3.46, "bonded": "Al to 4 Al and 1 Ti; Br to 1 Al; C to 1 Al"}}, "at_the_top": {"bonds_to_the_slab_Å": {"Al1–Al(s)": [2.68, 2.94, 3.05, 3.16], "Al1–Ti(s)": [2.78], "Br2–Al(s)": [2.55], "C3–Al(s)": [2.15]}, "own_bonds_Å": {"Al1–Br2": 2.61, "Al1–C3": 2.48, "C3–C6": 1.54, "C6–C8": 1.53, "C6–C12": 1.53, "Al1–C16": 2.0, "C16–C19": 1.53, "C19–C21": 1.53, "C19–C25": 1.53}, "bader_charge_e": -1.11, "bader_charges_e": {"Al1": 1.23, "Br2": -0.8, "C3": -0.79, "C6": 0.09, "C8": 0.02, "C12": 0.01, "C16": -0.64, "C19": 0.07, "C21": 0.01, "C25": 0.02}, "work_function_eV": {"clean": 4.31, "with_it": 4.25}, "d_band_centre_of_the_bonded_atoms_when_clean_eV": 1.23, "largest_move_of_a_slab_atom_Å": 0.22, "wavenumbers_cm-1": "73i 23 35 50 58 61 74 81 93 105 121 137 151 155 198 233 243 251 254 271 291 341 374 381 394 415 490 573 607 637 803 804 889 904 921 930 939 943 986 1001 1047 1055 1142 1145 1155 1162 1183 1195 1288 1297 1302 1311 1339 1346 1360 1363 1369 1383 1418 1428 1432 1436 1442 1446 1446 1452 2798 2817 2866 2900 2912 2912 2917 2919 2924 2935 2962 2966 2984 2986 2989 2990 2990 3000", "structure_Å": "Al1 0.00 0.00 1.52; Br2 -2.36 -0.37 2.57; C3 0.43 2.30 2.34; H4 0.80 3.31 2.07; H5 1.35 1.80 2.67; C6 -0.50 2.51 3.56; H7 -0.81 1.52 3.95; C8 0.29 3.21 4.67; H9 -0.33 3.37 5.57; H10 1.18 2.62 4.96; H11 0.65 4.20 4.33; C12 -1.76 3.29 3.21; H13 -2.37 2.76 2.47; H14 -2.39 3.46 4.10; H15 -1.49 4.29 2.81; C16 1.14 -0.73 2.99; H17 2.12 -0.21 2.89; H18 0.73 -0.39 3.96; C19 1.41 -2.24 3.04; H20 1.70 -2.56 2.02; C21 0.17 -3.03 3.45; H22 0.37 -4.12 3.46; H23 -0.68 -2.86 2.77; H24 -0.17 -2.74 4.46; C25 2.59 -2.58 3.96; H26 2.37 -2.27 5.00; H27 2.80 -3.66 3.96; H28 3.50 -2.06 3.64; Ti(s) -0.06 -0.20 -1.26; Al(s) 2.37 0.62 -0.10; Al(s) -2.50 -1.00 0.10; Al(s) 0.14 2.34 0.21; Al(s) -0.34 -2.71 -0.06"}}, "notes": ["Whatever has over nine atoms other than H is in a wider cell than the rest. Each energy is taken against its own cell's clean slab.", "Another path has a saddle in rev-vdW-DF2, at +0.09 eV from this top.", "No barrier was sought between the gas and its adsorbed state.", "In rev-vdW-DF2, r²SCAN+rVV10, optB88-vdW the top lies below the reactants or the products, so the barrier is only the rise to the higher of those."], "run_times": ["a search for a fragment's poses with the learned potential PET-MAD (140 atoms): 999 s on 16 vCPUs (AMD EPYC).", "a search for a step's saddles with the learned potential PET-MAD (140 atoms): 1,918 s on 16 vCPUs (Intel Xeon).", "rev-vdW-DF2 search for a saddle and its ends in our DFT code, with the learned potential PET-MAD choosing the steps, 2 runs (140 atoms): 191 to 1,313 s each on 16 vCPUs (AMD EPYC).", "rev-vdW-DF2 relaxation of a slab in our DFT code (112 atoms): 39 s on 16 vCPUs (AMD EPYC).", "rev-vdW-DF2 single point on a slab in our DFT code, with a search for lower electronic states, 3 runs (112 to 140 atoms): 21 to 272 s each on 16 vCPUs (AMD EPYC).", "r²SCAN+rVV10 single point on a slab in our DFT code, with a search for lower electronic states, 2 runs (112 to 140 atoms): 121 to 139 s each on 16 vCPUs (AMD EPYC).", "optB88-vdW single point on a slab in our DFT code, with a search for lower electronic states, 2 runs (112 to 140 atoms): 41 to 171 s each on 16 vCPUs (AMD EPYC, Intel Xeon).", "RPBE single point on a slab in our DFT code, with a search for lower electronic states, 2 runs (112 to 140 atoms): 27 to 30 s each on 16 vCPUs (AMD EPYC).", "searches for saddles and their ends with a learned potential, and not DFT (140 atoms): 25 s on one shared H100.", "rev-vdW-DF2 force constants of an adsorbate by finite differences in our DFT code, 5 runs (140 atoms): 659 to 2,197 s each on 16 vCPUs (AMD EPYC, Intel Xeon)."]}